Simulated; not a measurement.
{"formula": "VCo6Ga", "space_group": "P4/mmm", "property": "electric field gradients and quadrupole couplings", "method": {"name": "r²SCAN", "program": "dft", "known_error": "In our tests on 74 crystals, none a known magnet or with a U, 83 quadrupole couplings lay typically 10% from the measured ones, but small ones can be far off, and in four salts with nearly degenerate d orbitals Fe's Mössbauer splittings were mostly 1.6 to 3 times too large."}, "notes": ["The gradients are for atoms at rest. Vzz is the tensor's principal value of largest size. A coupling is the size of eQVzz/h, for the isotope's tabulated quadrupole moment Q (Stone, IAEA, INDC(NDS)-0833, 2021). A site's number counts its element's sites in the structure's order.", "The gradients are those of the magnetic state, whose order, uneven filling of the orbitals or slight distortion can give a site a gradient or an asymmetry that the structure's symmetry forbids. Where it makes a site's atoms differ, the largest is given. An NQR line leaves out the hyperfine field of that order, which would split it.", "The remaining notes are on the crystal's structure and ground state.", "r²SCAN puts the magnetic metals Cr, Fe and Co too low in energy beside many of their compounds, so one that has been made can seem unstable, most of all where that element is among its competing phases.", "r²SCAN can give a metal moments that are too large, or that the real one lacks, and can choose the wrong order."], "caution": "Some of these results are doubtful; see the notes after them.", "structure": {"cell": {"a": 3.568, "c": 7.095}, "sites": [["V", "1a", 0, 0, 0], ["Co", "1c", 0.5, 0.5, 0], ["Co", "1d", 0.5, 0.5, 0.5], ["Co", "4i", 0, 0.5, 0.2457], ["Ga", "1b", 0, 0, 0.5]], "relaxed_in": "r²SCAN", "starting_structure": "a guess, made by putting other elements into another crystal's structure, and relaxing or resizing it with learned potentials"}, "values": {"sites": {"V": {"Vzz_1e21_V_per_m2": 0.22, "asymmetry": 0.0, "isotope": "51V", "quadrupole_coupling_size_MHz": 0.282, "highest_NQR_line_MHz": 0.06}, "Co1": {"Vzz_1e21_V_per_m2": -2.02, "asymmetry": 0.0, "isotope": "59Co", "quadrupole_coupling_size_MHz": 20.5, "highest_NQR_line_MHz": 4.4}, "Co2": {"Vzz_1e21_V_per_m2": 4.47, "asymmetry": 0.0, "isotope": "59Co", "quadrupole_coupling_size_MHz": 45.4, "highest_NQR_line_MHz": 9.72}, "Co3": {"Vzz_1e21_V_per_m2": -0.47, "asymmetry": 0.63, "isotope": "59Co", "quadrupole_coupling_size_MHz": 4.75, "highest_NQR_line_MHz": 0.976}, "Ga": {"Vzz_1e21_V_per_m2": 0.47, "asymmetry": 0.0, "Vzz_axis": "along c", "isotope": "69Ga", "quadrupole_coupling_size_MHz": 1.96, "highest_NQR_line_MHz": 0.98}}}, "ground_state": {"method": "r²SCAN", "program": "dft", "energy_above_hull_meV_per_atom": 130, "magnetic_order": "ferrimagnetic"}, "notes_on_the_results": {"notes": ["By Löwdin's projections, Ga's p orbital along the axis of Vzz holds 0.97 electrons, and the two across it 0.94 each on average. These counts move charge from anions to cations, so they compare only between sites with like neighbours, and to about 0.03 electron. In our tests an imbalance of under 0.2 electron followed the gradient poorly.", "At V, Co1, Co2 and Co3, a coarser mesh of k-points may change the gradient by up to a quarter, or by 0.04 × 10²¹ V/m² where it is small."]}, "run_times": {"this_property": ["r²SCAN single point with electric field gradients, 2 runs (8 atoms, spin-polarised): 73 s (1,944 k-points) and 1.8 min (4,096 k-points) on 16 vCPUs (AMD EPYC).", "r²SCAN single point (8 atoms, 968 k-points, spin-polarised): 2.1 min on 4 vCPUs (AMD EPYC).", "Together these used 57 vCPU-minutes."]}}